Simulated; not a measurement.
{"title": "The resistivity that RuSi (CsCl type)'s own point defects add", "method": "Plane-wave PAW DFT, at 570 eV with a Fermi–Dirac smearing of 0.1 eV. In a small cell of 64 sites, r²SCAN relaxed each defect from one or more shaken starts with no symmetry, and the lowest end was searched for lower electronic and magnetic states in each functional but LAK, which is run without spin, and only where r²SCAN finds no moment. A moment that gains under 0.01 eV is dropped. That form, and up to two within 0.2 eV of it, were then relaxed with their symmetry held in a large cell of 216 sites at the crystal's own lattice, which chose between them. The resistivity is that of a lone defect in the infinite metal, to all orders in the large cell's self-consistent potential (on 4×4×4 k-points), and is averaged over its equivalent sites and orientations. One at.% is one defect for each 100 of the crystal's atoms. PBEsol, RPBE and LAK take the same structure, scaled to their own volume of the crystal. It's the cold, dilute limit, with no phonons, clusters or Kondo effect, and with no spin–orbit coupling unless that is named.", "our tests": "In our r²SCAN tests on about ten symmetric defects in six good metals, a denser mesh or a smearing of 0.04 eV changed the resistivity by at most 2%, and a cell of half the size by at most 4% (or 5% for one very weak scatterer). On 28 impurities' places, about twice as many fresh starts of the same kinds found nothing lower by more than about 0.01 eV, but other kinds of start often did. The functionals' spread is no bound on the error.", "lab check": "This method passed its lab check on elemental metals. The main method differed from the measured residual resistivities of 67 solutes and vacancies, in 12 elemental metals, by 30% on average, where our limit for passing is 35%. The 6 vacancies were off by a factor of 1.6 on average (5 too high), and the 12 solutes in cobalt by a factor of 1.6 on average (11 too low). The worst was a magnetic solute, too low by a factor of 4.9 in r²SCAN, but within a quarter in three other functionals. The main method differed from 6 less certain values, among them Ru's only two, by a factor of 2.3 on average. We found no measurement for Rh, Ir or a compound.", "host": {"formula": "RuSi", "structure": "CsCl type", "space group": "Pm-3m (221)", "a, b and c in r²SCAN, Å": [2.914, 2.914, 2.914]}, "defects": [{"defect": "Si between the sites", "the added resistivity in the dilute limit, in µΩ·cm per at.%, as a mean over directions": {"r²SCAN": 18.1, "PBEsol": 17.1, "RPBE": 17.4, "LAK": 18.4}, "the methods' range, as % of their mean": 7, "that resistivity from the small cell, in r²SCAN": {"relaxed": 12.9}, "the relaxed defect, in r²SCAN": {"nearest atoms' distances from it, Å (and those of their sites in the perfect crystal)": ["2 Si at 2.13 (1.53)", "2 Ru at 2.18 (1.77)", "2 Ru at 2.47 (2.41)"], "largest move of a host atom, Å": 0.6, "swelling of the crystal at a fixed number of sites, Å³, from the stress": 25.7}, "search": {"starts": 4, "of which ended in this form": 4}, "doubts": ["Some of these results are doubtful; see the notes after them."], "notes_on_the_results": {"doubts": ["The small cell's value is 29% lower, so the large one's may not have converged.", "Its r²SCAN energy of formation is about 0.7 eV lower than in the small cell, and so may not have converged."]}}, {"defect": "Ru begun between the sites, with a host atom displaced", "the added resistivity in the dilute limit, in µΩ·cm per at.%, as a mean over directions": {"r²SCAN": 42.0, "PBEsol": 39.3, "RPBE": 38.4, "LAK": 40.7}, "the methods' range, as % of their mean": 9, "that resistivity from the small cell, in r²SCAN": {"relaxed": 39.9}, "the relaxed defect, in r²SCAN": {"nearest atoms' distances from it, Å (and those of their sites in the perfect crystal)": ["2 Si at 2.17 (1.74)", "1 Ru at 2.21 (1.10)", "2 Ru at 2.53 (2.27)", "4 Si at 2.69 (2.75)"], "largest move of a host atom, Å": 1.1, "swelling of the crystal at a fixed number of sites, Å³, from the stress": 28.8, "Bader charge, e": -1.2, "host atoms' median Bader charges, e": {"Si": 0.79, "Ru": -0.79}}, "search": {"starts": 4, "of which ended in this form": 4}, "doubts": ["Some of these results are doubtful; see the notes after them."], "notes_on_the_results": {"doubts": ["A host atom has moved 1.10 Å from its site, so the name says only how the defect began, and the method is less reliable for it.", "Its r²SCAN energy of formation is about 1.1 eV lower than in the small cell, and so may not have converged."]}}, {"defect": "a vacancy on the Si site", "the added resistivity in the dilute limit, in µΩ·cm per at.%, as a mean over directions": {"r²SCAN": 9.32, "PBEsol": 8.36, "RPBE": 8.02, "LAK": 9.03}, "the methods' range, as % of their mean": 15, "that resistivity from the small cell, in r²SCAN": {"relaxed": 17.5, "with the host's atoms left on their sites": 25.0}, "the relaxed defect, in r²SCAN": {"nearest atoms' distances from the empty site, Å (and those of their sites in the perfect crystal)": ["8 Ru at 2.58 (2.52)", "6 Si at 2.82 (2.91)"], "largest move of a host atom, Å": 0.1, "swelling of the crystal at a fixed number of sites, Å³, from the stress": -6.5}, "search": {"starts": 1}, "doubts": ["Some of these results are doubtful; see the notes after them."], "notes_on_the_results": {"doubts": ["The small cell's value is 88% higher, so the large one's may not have converged.", "Its r²SCAN energy of formation is about 0.4 eV lower than in the small cell, and so may not have converged.", "In r²SCAN, PBEsol, RPBE and LAK the program warns that the defect's disturbance fills the supercell."]}}, {"defect": "a vacancy on the Ru site", "the added resistivity in the dilute limit, in µΩ·cm per at.%, as a mean over directions": {"r²SCAN": 3.99, "PBEsol": 3.87, "RPBE": 3.87, "LAK": 3.99}, "the methods' range, as % of their mean": 3, "that resistivity from the small cell, in r²SCAN": {"relaxed": 4.98, "with the host's atoms left on their sites": 5.84}, "the relaxed defect, in r²SCAN": {"nearest atoms' distances from the empty site, Å (and those of their sites in the perfect crystal)": ["8 Si at 2.38 (2.52)", "6 Ru at 2.91 (2.91)"], "largest move of a host atom, Å": 0.14, "swelling of the crystal at a fixed number of sites, Å³, from the stress": -6.1}, "search": {"starts": 1}, "doubts": ["Some of these results are doubtful; see the notes after them."], "notes_on_the_results": {"doubts": ["The small cell's value is 25% higher, so the large one's may not have converged."]}}, {"defect": "Si on the Ru site", "the added resistivity in the dilute limit, in µΩ·cm per at.%, as a mean over directions": {"r²SCAN": 6.18, "PBEsol": 6.14, "RPBE": 6.85, "LAK": 6.1}, "the methods' range, as % of their mean": 12, "that resistivity from the small cell, in r²SCAN": {"relaxed": 9.72, "with the host's atoms left on their sites": 11.3}, "the relaxed defect, in r²SCAN": {"nearest atoms' distances from it, Å (and those of their sites in the perfect crystal)": ["8 Si at 2.58 (2.52)", "6 Ru at 2.88 (2.91)"], "largest move of a host atom, Å": 0.05, "swelling of the crystal at a fixed number of sites, Å³, from the stress": 3.4, "Bader charge, e": -0.05, "host atoms' median Bader charges, e": {"Si": 0.77, "Ru": -0.77}}, "search": {"starts": 1}, "doubts": ["Some of these results are doubtful; see the notes after them."], "notes_on_the_results": {"doubts": ["The small cell's value is 57% higher, so the large one's may not have converged."]}}, {"defect": "Ru on the Si site", "the added resistivity in the dilute limit, in µΩ·cm per at.%, as a mean over directions": {"r²SCAN": 26.0, "PBEsol": 25.4, "RPBE": 24.4, "LAK": 25.7}, "the methods' range, as % of their mean": 6, "that resistivity from the small cell, in r²SCAN": {"relaxed": 26.5, "with the host's atoms left on their sites": 23.1}, "the relaxed defect, in r²SCAN": {"nearest atoms' distances from it, Å (and those of their sites in the perfect crystal)": ["8 Ru at 2.59 (2.52)", "6 Si at 2.86 (2.91)"], "largest move of a host atom, Å": 0.07, "swelling of the crystal at a fixed number of sites, Å³, from the stress": 3.3, "Bader charge, e": -0.05, "host atoms' median Bader charges, e": {"Si": 0.78, "Ru": -0.77}}, "search": {"starts": 1}}], "off its composition": {"about": "The host's chemical potentials are those of dilute vacancies and antisites (and of any self-interstitials that were calculated) at a low temperature. An excess is held by the commonest of them, as long as that has under 2% of its sites at 400 °C. Near that limit, or near a switch, several defects share it. In our tests the given value was then up to 45% off at that limit, and up to severalfold or more at a switch. No second phase is allowed for, so a real compound may not get that far off its composition.", "energies of formation at the exact composition, eV": {"Si between the sites": {"r²SCAN": 6.52, "PBEsol": 6.66, "RPBE": 5.94}, "Ru begun between the sites, with a host atom displaced": {"r²SCAN": 8.75, "PBEsol": 8.54, "RPBE": 7.85}, "a vacancy on the Si site": {"r²SCAN": 0.37, "PBEsol": 0.78, "RPBE": 0.62}, "a vacancy on the Ru site": {"r²SCAN": 0.37, "PBEsol": 0.78, "RPBE": 0.62}, "Si on the Ru site": {"r²SCAN": 2.86, "PBEsol": 2.94, "RPBE": 2.67}, "Ru on the Si site": {"r²SCAN": 4.63, "PBEsol": 4.28, "RPBE": 4.17}}, "an excess of Ru": {"is held by": {"r²SCAN": "a vacancy on the Si site", "PBEsol": "a vacancy on the Si site", "RPBE": "a vacancy on the Si site"}, "added resistivity in the dilute limit, µΩ·cm for each at.% more Ru": {"r²SCAN": 18.6, "PBEsol": 16.7, "RPBE": 16.0}}, "an excess of Si": {"is held by": {"r²SCAN": "a vacancy on the Ru site", "PBEsol": "a vacancy on the Ru site", "RPBE": "a vacancy on the Ru site"}, "added resistivity in the dilute limit, µΩ·cm for each at.% more Si": {"r²SCAN": 7.98, "PBEsol": 7.74, "RPBE": 7.74}}}, "series": ["The resistivity of compounds for wiring that are off their composition", "The resistivity of self-interstitials in conductors for wiring", "The resistivity of vacancies in conductors for wiring", "The resistivity of antisites in conductors for wiring"], "structures, in r²SCAN": {"crystal": {"primitive vectors, Å": [[2.9138, 0.0, 0.0], [0.0, 2.9138, 0.0], [0.0, 0.0, 2.9138]], "atoms, Å": ["Si 1.4569 1.4569 1.4569", "Ru 0 0 0"], "supercell, in primitive vectors": [[3, 3, 3], [-3, 3, -3], [-3, -3, 3]]}, "Si between the sites": {"place in the crystal, Å": [0.0, 0.997, 1.457], "nearest atoms, from there": ["Si 0 0 0", "Si -2.05 0.573 0", "Si 2.05 0.573 0", "Ru 0 -1.13 -1.867", "Ru 0 -1.13 1.867", "Ru 0 1.931 -1.533", "Ru 0 1.931 1.533", "Si 1.363 -2.38 0", "Si -1.363 -2.38 0", "Si -1.481 0.459 3", "Si 1.481 0.459 3", "Si 1.481 0.459 -3", "Si -1.481 0.459 -3", "Ru 2.94 -1.021 -1.51", "Ru 2.94 -1.021 1.51", "Ru -2.94 -1.021 -1.51", "Ru -2.94 -1.021 1.51", "Si -1.452 3.373 0", "Si 1.452 3.373 0", "Ru 2.967 1.971 -1.515", "Ru -2.967 1.971 -1.515", "Ru -2.967 1.971 1.515", "Ru 2.967 1.971 1.515", "Si 1.52 -2.514 2.995", "Si 1.52 -2.514 -2.995", "Si -1.52 -2.514 2.995", "Si -1.52 -2.514 -2.995"]}, "Ru begun between the sites, with a host atom displaced": {"place in the crystal, Å": [0.0, 0.78, 0.78], "nearest atoms, from there": ["Ru 0 0 0", "Si -1.845 0.801 0.801", "Si 1.845 0.801 0.801", "Ru 0 -1.56 -1.56", "Ru 0 -0.882 2.367", "Ru 0 2.367 -0.882", "Si 1.381 0.657 -2.217", "Si 1.381 -2.217 0.657", "Si -1.381 -2.217 0.657", "Si -1.381 0.657 -2.217", "Ru 0 2.109 2.109", "Ru 2.951 -0.78 -0.78", "Ru -2.951 -0.78 -0.78", "Ru 2.953 2.172 -0.793", "Ru 2.953 -0.793 2.172", "Ru -2.953 -0.793 2.172", "Ru -2.953 2.172 -0.793", "Si 1.845 -2.362 -2.362", "Si -1.845 -2.362 -2.362", "Si -1.455 0.656 3.623", "Si -1.455 3.623 0.656", "Si 1.455 0.656 3.623", "Si 1.455 3.623 0.656", "Ru 0 -0.678 -3.927", "Ru 0 -3.927 -0.678", "Ru -2.962 2.187 2.187", "Ru 2.962 2.187 2.187"]}, "a vacancy on the Si site": {"place in the crystal, Å": [1.457, 1.457, 1.457], "nearest atoms, from there": ["Ru 1.487 -1.487 -1.487", "Ru 1.487 1.487 -1.487", "Ru 1.487 -1.487 1.487", "Ru -1.487 -1.487 -1.487", "Ru -1.487 -1.487 1.487", "Ru -1.487 1.487 -1.487", "Ru -1.487 1.487 1.487", "Ru 1.487 1.487 1.487", "Si 2.815 0 0", "Si -2.815 0 0", "Si 0 0 2.815", "Si 0 0 -2.815", "Si 0 2.815 0", "Si 0 -2.815 0", "Si 0 2.903 -2.903", "Si 0 -2.903 2.903", "Si 0 -2.903 -2.903", "Si 2.903 2.903 0", "Si 2.903 -2.903 0", "Si 2.903 0 2.903", "Si 2.903 0 -2.903", "Si -2.903 0 2.903", "Si -2.903 2.903 0", "Si 0 2.903 2.903", "Si -2.903 -2.903 0", "Si -2.903 0 -2.903"]}, "a vacancy on the Ru site": {"place in the crystal, Å": [0.0, 0.0, 0.0], "nearest atoms, from there": ["Si 1.376 -1.376 -1.376", "Si -1.376 1.376 1.376", "Si 1.376 1.376 1.376", "Si 1.376 1.376 -1.376", "Si 1.376 -1.376 1.376", "Si -1.376 -1.376 -1.376", "Si -1.376 -1.376 1.376", "Si -1.376 1.376 -1.376", "Ru 2.91 0 0", "Ru -2.91 0 0", "Ru 0 0 2.91", "Ru 0 0 -2.91", "Ru 0 2.91 0", "Ru 0 -2.91 0", "Ru 0 2.913 -2.913", "Ru 0 -2.913 2.913", "Ru 0 -2.913 -2.913", "Ru 2.913 2.913 0", "Ru 2.913 -2.913 0", "Ru 2.913 0 2.913", "Ru 2.913 0 -2.913", "Ru -2.913 0 2.913", "Ru -2.913 2.913 0", "Ru 0 2.913 2.913", "Ru -2.913 -2.913 0", "Ru -2.913 0 -2.913"]}, "Si on the Ru site": {"place in the crystal, Å": [0.0, 0.0, 0.0], "nearest atoms, from there": ["Si 0 0 0", "Si 1.488 -1.488 -1.488", "Si -1.488 1.488 1.488", "Si 1.488 1.488 1.488", "Si 1.488 1.488 -1.488", "Si 1.488 -1.488 1.488", "Si -1.488 -1.488 -1.488", "Si -1.488 -1.488 1.488", "Si -1.488 1.488 -1.488", "Ru 2.88 0 0", "Ru -2.88 0 0", "Ru 0 0 2.88", "Ru 0 0 -2.88", "Ru 0 2.88 0", "Ru 0 -2.88 0", "Ru 0 2.913 -2.913", "Ru 0 -2.913 2.913", "Ru 0 -2.913 -2.913", "Ru 2.913 2.913 0", "Ru 2.913 -2.913 0", "Ru 2.913 0 2.913", "Ru 2.913 0 -2.913", "Ru -2.913 0 2.913", "Ru -2.913 2.913 0", "Ru 0 2.913 2.913", "Ru -2.913 -2.913 0", "Ru -2.913 0 -2.913"]}, "Ru on the Si site": {"place in the crystal, Å": [1.457, 1.457, 1.457], "nearest atoms, from there": ["Ru 0 0 0", "Ru 1.495 -1.495 -1.495", "Ru 1.495 1.495 -1.495", "Ru 1.495 -1.495 1.495", "Ru -1.495 -1.495 -1.495", "Ru -1.495 -1.495 1.495", "Ru -1.495 1.495 -1.495", "Ru -1.495 1.495 1.495", "Ru 1.495 1.495 1.495", "Si 2.855 0 0", "Si -2.855 0 0", "Si 0 0 2.855", "Si 0 0 -2.855", "Si 0 2.855 0", "Si 0 -2.855 0", "Si 0 2.927 -2.927", "Si 0 -2.927 2.927", "Si 0 -2.927 -2.927", "Si 2.927 2.927 0", "Si 2.927 -2.927 0", "Si 2.927 0 2.927", "Si 2.927 0 -2.927", "Si -2.927 0 2.927", "Si -2.927 2.927 0", "Si 0 2.927 2.927", "Si -2.927 -2.927 0", "Si -2.927 0 -2.927"]}}, "run_times": ["r²SCAN relaxation of the perfect crystal (2 atoms): 6 s on 8 vCPUs (AMD EPYC).", "r²SCAN relaxations from several starts, without symmetry, in the DFT code, 6 runs (63 to 65 atoms): 265 to 1,311 s each on 16 vCPUs (AMD EPYC, Intel Xeon).", "r²SCAN search for lower electronic states in the DFT code, 6 runs (63 to 65 atoms): 166 to 385 s each on 16 vCPUs (AMD EPYC).", "PBEsol stresses of the perfect crystal, for its volume, in the DFT code (2 atoms): 8 s on 8 vCPUs (AMD EPYC).", "PBEsol search for lower electronic states in the DFT code, 6 runs (63 to 65 atoms): 60 to 151 s each on 16 vCPUs (AMD EPYC).", "RPBE stresses of the perfect crystal, for its volume, in the DFT code (2 atoms): 8 s on 8 vCPUs (AMD EPYC).", "RPBE search for lower electronic states in the DFT code, 6 runs (63 to 65 atoms): 64 to 121 s each on 16 vCPUs (AMD EPYC).", "r²SCAN relaxation, 6 runs (215 to 217 atoms): 65 to 589 s each on 16 vCPUs (AMD EPYC, Intel Xeon).", "r²SCAN residual resistivity in the DFT code, 16 runs (63 to 217 atoms): 43 to 796 s each on 16 vCPUs (AMD EPYC).", "PBEsol residual resistivity in the DFT code, 6 runs (215 to 217 atoms): 134 to 574 s each on 16 vCPUs (AMD EPYC).", "RPBE residual resistivity in the DFT code, 6 runs (215 to 217 atoms): 178 to 630 s each on 16 vCPUs (AMD EPYC).", "LAK stresses of the perfect crystal, for its volume, in the DFT code (2 atoms): 13 s on 8 vCPUs (AMD EPYC).", "LAK residual resistivity in the DFT code, in which at least one calculation stopped for want of memory, 2 runs: 309 to 314 s each on 16 vCPUs (AMD EPYC).", "LAK residual resistivity in the DFT code, 2 runs (217 atoms): 33 to 36 s each on one H200.", "r²SCAN single point on the perfect supercell in the DFT code, 2 runs (64 to 216 atoms): 9 to 31 s each on 16 vCPUs (AMD EPYC).", "PBEsol single point on the perfect supercell in the DFT code (216 atoms): 29 s on 16 vCPUs (AMD EPYC).", "RPBE single point on the perfect supercell in the DFT code (216 atoms): 32 s on 16 vCPUs (AMD EPYC).", "r²SCAN stresses of the perfect crystal, for its volume, in the DFT code (2 atoms): 15 s on 8 vCPUs (AMD EPYC).", "LAK residual resistivity in the DFT code, 4 runs (215 to 216 atoms): 190 to 321 s each on 16 vCPUs (AMD EPYC)."]}